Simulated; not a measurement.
{"material": "amorphous SiO₂/largely crystalline HfO₂ with an oxide layer of 75% Ca and 25% La", "family": "dipole layers between amorphous silica and largely crystalline hafnia", "design": {"dopant": "La", "codopant": "Ca", "share": 75}, "added_cations_1e14_per_cm2": {"Ca": 5.44, "La": 1.81}, "method": "Learned potentials made this structure. NEP89 quenched the two films, and PET-MAD relaxed them, and then, with every mass set to 25 u, melted the middle of the stack at 5000 K, held it at 3200 K for 4.5 ps, cooled it to 1400 K in 9 ps and then to 100 K, and relaxed it. r²SCAN at 500 eV (PAW, Γ point, dipole correction) then relaxed it for up to 12 steps, towards 0.12 eV/Å. Atoms tagged 0 stayed where the potentials put them, and those tagged 2 moved as one body. The undoped stacks' and crystalline oxides' values were calculated beforehand in the DFT code, with the same PAW files. A threshold shift is the vacuum step of a blank, which is the same stack with a layer of HfO₂, less this stack's.", "check_against_measurements": "This method missed its check: for six elements, differences between mean shifts were 0.32 V off, where 0.25 was allowed and predicting no change gives 0.44. That supports a large change's direction, and not its size. The other quantities are unchecked. No measured shift was compared for Ca.", "limits": "There is no silicon channel, gate metal or fixed charge, and the layer was put at the interface by hand. The potentials have no explicit long-range electrostatics. PET-MAD's energies favour large dipoles more than r²SCAN's do, so it probably exaggerates differences between layers. The slab's free faces can set its gap. The melt's height is fixed by an assumed volume for each oxide, which the added thickness mostly repeats.", "note": "This is one small glass. Its step scatters from glass to glass by 0.6 to 1.2 V, depending on the layer, so only the mean of many is a prediction. A state's shares are as the DFT code divides it among the atoms, and another division would give other shares.", "zero_of_the_shifts": "The blank only adds HfO₂ to HfO₂, which should shift nothing, yet its vacuum step lies 0.26 ± 0.05 V from that of the stack with no layer, for an unknown cause. So the zero of these shifts is unsure by about that much, and those from the blank were mostly more negative than the measured ones.", "threshold_shift_of_all_cells_V": {"mean": -0.811, "standard_error": 0.077, "cells": 128, "mean_from_the_stack_with_no_layer": -0.547}, "r2SCAN": {"vacuum_step_hafnia_less_silica_eV": -0.169, "slab_gap_eV": 3.943, "highest_filled_state_shares": {"O": 0.96, "Si": 0.0, "Hf": 0.04, "Ca": 0.0, "La": 0.0}, "lowest_empty_state_shares": {"O": 0.58, "Si": 0.14, "Hf": 0.01, "Ca": 0.27, "La": 0.01}, "threshold_shift_V": -1.449, "largest_force_left_eV_per_angstrom": 0.093, "dopants": {"Ca": {"effective_coordination_number": 4.56, "oxygen_bond_angstrom": 2.323, "share_of_its_oxygens_on_Si": 0.67, "share_of_its_oxygens_on_Hf": 0.46}, "La": {"effective_coordination_number": 5.78, "oxygen_bond_angstrom": 2.47, "share_of_its_oxygens_on_Si": 0.57, "share_of_its_oxygens_on_Hf": 0.57}}, "Si_O_Si_bridges": 41, "oxygens_on_one_Si": 14, "O_O_bonds": 0}, "structure_from_the_learned_potentials": {"cell_angstrom": [10.5, 10.5, 29.0], "elements": "O O O O O O Si Si O Si Si O Si Si O O O Si O O O O O Si O Si O O O O O O Si O O Si Si Si O Si O O O O Si O O O Si O O Si Si Si O Si O O O Si O Si O O O Si O O O Si O O O Hf O Hf O O Hf O O O O O Hf Hf O O O O O O Hf O Hf O O O O Hf O O O O O O Hf Hf Hf Hf O O Hf O O O Hf Hf O O O Hf O O O Hf Hf Hf O Hf O O O Hf Hf O O Hf O O O O O Hf Ca O O La Ca O Ca Ca O O Ca O La O O O Ca", "tags": "01001011010111000000111110000110010111011001010100001110001000111111111121122112221212221211211211112221111212112222212221212222212112111211211111111111111111111", "positions_angstrom": [[6.141, 8.973, 7.447], [9.017, 2.317, 13.137], [9.391, 1.949, 9.207], [10.166, 5.298, 6.401], [1.004, 7.971, 10.13], [6.963, 2.756, 8.559], [8.36, 3.201, 9.308], [8.271, 5.482, 16.449], [1.742, 6.793, 5.629], [4.874, 8.763, 10.49], [8.683, 5.002, 7.007], [8.986, 0.349, 11.321], [5.676, 4.667, 12.496], [3.363, 8.911, 15.154], [5.403, 3.307, 6.602], [3.148, 7.397, 7.806], [1.824, 9.548, 8.13], [3.17, 6.574, 6.401], [3.683, 3.306, 8.579], [4.172, 9.455, 9.196], [5.909, 9.836, 11.092], [4.62, 3.58, 13.058], [6.007, 10.066, 13.657], [2.78, 3.803, 9.872], [5.464, 7.297, 10.152], [0.199, 6.823, 6.151], [8.494, 9.266, 6.723], [4.538, 7.1, 5.673], [6.724, 8.22, 5.152], [2.937, 2.862, 11.21], [8.784, 10.462, 14.068], [7.877, 6.436, 6.786], [0.592, 8.653, 8.717], [1.281, 4.202, 9.685], [10.077, 9.801, 9.2], [9.043, 0.414, 9.693], [3.836, 7.167, 12.918], [5.746, 0.407, 12.303], [7.638, 0.006, 8.961], [5.763, 0.041, 15.208], [6.066, 1.606, 15.272], [3.407, 5.007, 6.653], [8.854, 4.558, 8.58], [2.021, 9.229, 14.379], [5.357, 8.448, 6.09], [7.652, 6.689, 15.6], [4.016, 9.436, 6.432], [2.745, 2.301, 14.052], [8.147, 7.855, 5.941], [7.968, 3.675, 6.322], [6.979, 1.038, 6.614], [7.304, 10.127, 7.435], [3.511, 2.406, 12.656], [5.036, 5.75, 9.98], [6.677, 1.71, 12.08], [4.506, 4.257, 7.568], [0.11, 7.644, 7.553], [5.345, 5.358, 8.482], [4.145, 10.314, 15.486], [3.329, 9.028, 7.88], [9.567, 7.525, 5.173], [6.842, 2.643, 6.95], [8.242, 3.489, 10.886], [9.891, 5.221, 16.402], [3.848, 8.383, 11.746], [7.77, 2.897, 12.302], [3.486, 5.336, 10.321], [2.338, 6.651, 12.87], [5.902, 4.747, 10.905], [9.502, 0.727, 12.86], [7.196, 4.206, 16.337], [4.209, 0.954, 12.329], [10.354, 3.628, 23.846], [3.448, 9.231, 18.43], [10.3, 7.93, 20.039], [10.352, 10.318, 22.321], [5.103, 9.2, 22.034], [6.849, 5.33, 20.228], [5.151, 6.778, 19.78], [5.102, 6.478, 21.835], [5.103, 3.949, 22.025], [6.851, 3.629, 23.844], [3.4, 2.619, 19.917], [8.602, 9.204, 22.028], [5.101, 1.485, 19.713], [6.852, 5.067, 22.315], [10.355, 6.434, 23.786], [10.35, 1.185, 23.798], [6.837, 2.601, 19.945], [1.602, 9.199, 22.029], [10.244, 5.391, 20.115], [5.186, 5.442, 18.286], [1.602, 7.726, 23.418], [3.362, 0.042, 20.178], [3.416, 4.172, 18.408], [8.604, 3.954, 22.032], [6.887, 7.917, 20.005], [3.237, 8.148, 16.554], [8.059, 5.754, 18.08], [6.857, 9.411, 18.515], [5.11, 1.228, 21.837], [8.603, 6.481, 21.832], [3.35, 8.874, 23.848], [6.837, 0.086, 20.196], [5.113, 2.908, 18.004], [1.972, 2.688, 17.828], [6.789, 4.093, 18.54], [1.603, 2.48, 23.423], [8.623, 6.819, 19.752], [5.102, 7.728, 23.421], [1.814, 0.008, 18.096], [8.355, 0.446, 18.162], [10.355, 5.065, 22.315], [3.353, 6.432, 23.79], [1.607, 6.476, 21.832], [10.351, 8.876, 23.845], [3.352, 10.313, 22.32], [10.403, 9.344, 18.389], [6.852, 6.435, 23.789], [6.853, 8.877, 23.847], [8.604, 1.233, 21.837], [1.756, 1.425, 19.623], [1.604, 3.946, 22.028], [8.612, 8.334, 18.098], [3.354, 3.626, 23.845], [3.354, 5.064, 22.315], [8.602, 7.731, 23.417], [5.104, 2.481, 23.419], [3.355, 1.184, 23.79], [8.683, 1.613, 19.743], [1.599, 1.226, 21.84], [5.275, 8.086, 18.122], [3.345, 5.333, 20.138], [6.853, 10.319, 22.322], [0.117, 3.693, 17.847], [10.368, 0.129, 20.054], [3.31, 7.818, 19.803], [8.603, 2.48, 23.424], [5.049, 0.084, 18.259], [0.058, 2.592, 19.615], [6.857, 1.186, 23.797], [1.549, 5.198, 18.22], [1.272, 7.87, 18.063], [1.414, 6.636, 19.727], [8.625, 8.708, 15.493], [10.397, 2.521, 16.215], [10.233, 9.96, 16.448], [8.294, 1.687, 16.096], [5.271, 6.63, 16.313], [8.611, 3.082, 18.198], [1.267, 5.979, 10.92], [1.67, 6.349, 16.309], [5.094, 6.123, 12.87], [0.589, 0.569, 12.934], [1.637, 9.298, 12.104], [4.31, 7.874, 14.32], [1.34, 0.891, 15.499], [3.523, 4.953, 16.388], [6.734, 9.724, 16.214], [7.086, 4.149, 13.112], [4.533, 3.176, 15.521]]}, "structure_after_r2SCAN": {"cell_angstrom": [10.5, 10.5, 29.0], "elements": "O O O O O O Si Si O Si Si O Si Si O O O Si O O O O O Si O Si O O O O O O Si O O Si Si Si O Si O O O O Si O O O Si O O Si Si Si O Si O O O Si O Si O O O Si O O O Si O O O Hf O Hf O O Hf O O O O O Hf Hf O O O O O O Hf O Hf O O O O Hf O O O O O O Hf Hf Hf Hf O O Hf O O O Hf Hf O O O Hf O O O Hf Hf Hf O Hf O O O Hf Hf O O Hf O O O O O Hf Ca O O La Ca O Ca Ca O O Ca O La O O O Ca", "tags": "01001011010111000000111110000110010111011001010100001110001000111111111121122112221212221211211211112221111212112222212221212222212112111211211111111111111111111", "positions_angstrom": [[6.141, 8.973, 7.447], [8.961, 2.4, 13.075], [9.391, 1.949, 9.207], [10.166, 5.298, 6.401], [0.999, 7.963, 10.12], [6.963, 2.756, 8.559], [8.359, 3.202, 9.304], [8.024, 5.654, 16.302], [1.742, 6.793, 5.629], [4.854, 8.78, 10.496], [8.683, 5.002, 7.007], [8.911, 0.364, 11.294], [5.61, 4.735, 12.501], [3.174, 9.021, 15.055], [5.403, 3.307, 6.602], [3.148, 7.397, 7.806], [1.824, 9.548, 8.13], [3.17, 6.574, 6.401], [3.683, 3.306, 8.579], [4.172, 9.455, 9.196], [5.869, 9.882, 11.071], [4.554, 3.633, 13.009], [5.859, 10.155, 13.608], [2.733, 3.866, 9.817], [5.461, 7.325, 10.144], [0.199, 6.823, 6.151], [8.494, 9.266, 6.723], [4.538, 7.1, 5.673], [6.724, 8.22, 5.152], [2.817, 2.966, 11.183], [8.632, 10.566, 13.992], [7.877, 6.436, 6.786], [0.592, 8.653, 8.717], [1.25, 4.285, 9.55], [10.077, 9.801, 9.2], [9.037, 0.416, 9.686], [3.737, 7.213, 12.884], [5.659, 0.487, 12.244], [7.638, 0.006, 8.961], [5.554, 0.182, 15.129], [5.86, 1.745, 15.159], [3.407, 5.007, 6.653], [8.854, 4.558, 8.58], [1.83, 9.288, 14.272], [5.357, 8.448, 6.09], [7.414, 6.852, 15.434], [4.016, 9.436, 6.432], [2.645, 2.378, 13.984], [8.147, 7.855, 5.941], [7.968, 3.675, 6.322], [6.979, 1.038, 6.614], [7.304, 10.127, 7.435], [3.428, 2.482, 12.604], [4.999, 5.788, 9.965], [6.607, 1.783, 12.042], [4.506, 4.257, 7.568], [0.11, 7.644, 7.553], [5.345, 5.358, 8.482], [3.936, 10.439, 15.361], [3.329, 9.028, 7.88], [9.567, 7.525, 5.173], [6.842, 2.643, 6.95], [8.194, 3.546, 10.857], [9.643, 5.394, 16.252], [3.783, 8.405, 11.699], [7.696, 2.968, 12.269], [3.438, 5.394, 10.262], [2.251, 6.674, 12.824], [5.844, 4.8, 10.914], [9.413, 0.798, 12.817], [6.941, 4.384, 16.205], [4.123, 1.041, 12.211], [10.097, 3.85, 23.712], [3.211, 9.426, 18.329], [10.056, 8.142, 19.915], [10.095, 10.54, 22.187], [4.846, 9.422, 21.9], [6.614, 5.542, 20.086], [4.913, 6.979, 19.658], [4.845, 6.7, 21.7], [4.846, 4.17, 21.89], [6.593, 3.851, 23.71], [3.157, 2.835, 19.794], [8.345, 9.426, 21.894], [4.862, 1.694, 19.582], [6.595, 5.289, 22.18], [10.098, 6.656, 23.652], [10.093, 1.407, 23.664], [6.601, 2.814, 19.813], [1.344, 9.42, 21.895], [9.988, 5.599, 19.959], [4.94, 5.635, 18.17], [1.344, 7.948, 23.284], [3.116, 0.254, 20.041], [3.17, 4.38, 18.288], [8.346, 4.175, 21.898], [6.653, 8.127, 19.888], [3.024, 8.293, 16.462], [7.801, 5.959, 17.924], [6.619, 9.606, 18.416], [4.853, 1.449, 21.703], [8.345, 6.703, 21.698], [3.092, 9.096, 23.714], [6.578, 0.306, 20.067], [4.875, 3.103, 17.881], [1.748, 2.887, 17.694], [6.553, 4.29, 18.414], [1.345, 2.701, 23.289], [8.381, 7.022, 19.612], [4.845, 7.95, 23.287], [1.574, 0.208, 17.967], [8.119, 0.642, 18.057], [10.097, 5.287, 22.181], [3.096, 6.654, 23.656], [1.35, 6.698, 21.698], [10.094, 9.098, 23.711], [3.095, 10.535, 22.186], [10.168, 9.548, 18.287], [6.594, 6.657, 23.655], [6.596, 9.099, 23.713], [8.346, 1.455, 21.703], [1.522, 1.64, 19.502], [1.347, 4.168, 21.894], [8.378, 8.53, 17.968], [3.096, 3.848, 23.711], [3.096, 5.286, 22.181], [8.344, 7.953, 23.282], [4.847, 2.703, 23.285], [3.098, 1.406, 23.655], [8.45, 1.83, 19.62], [1.341, 1.448, 21.706], [5.032, 8.286, 18.022], [3.09, 5.547, 20.001], [6.596, 10.541, 22.188], [-0.106, 3.891, 17.714], [10.119, 0.347, 19.931], [3.062, 8.025, 19.696], [8.346, 2.702, 23.289], [4.803, 0.287, 18.13], [-0.167, 2.803, 19.479], [6.6, 1.408, 23.663], [1.307, 5.404, 18.081], [1.037, 8.074, 17.936], [1.171, 6.843, 19.595], [8.409, 8.851, 15.433], [10.19, 2.687, 16.092], [10.013, 10.15, 16.34], [8.104, 1.835, 15.998], [5.074, 6.802, 16.222], [8.386, 3.287, 18.069], [1.145, 5.956, 10.944], [1.444, 6.538, 16.166], [5.006, 6.179, 12.892], [0.497, 0.656, 12.873], [1.56, 9.406, 12.026], [4.158, 7.987, 14.259], [1.172, 1.036, 15.474], [3.29, 5.138, 16.262], [6.514, 9.877, 16.146], [7.034, 4.224, 13.089], [4.37, 3.358, 15.474]]}, "run_times": ["melt and quench of 2 cells with the learned potential PET-MAD, 64 runs (161 atoms): 1,942 to 5,912 s each on 4 vCPUs (AMD EPYC, Intel Xeon).", "r²SCAN relaxation, 128 runs (161 atoms): 113 to 760 s each on 16 vCPUs (AMD EPYC, Intel Xeon).", "HSE06 single point, 4 runs (161 atoms): 579 to 783 s each on 16 vCPUs (AMD EPYC, Intel Xeon)."]}